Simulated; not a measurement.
{"formula": "Ag4HgGe2S7", "space_group": "Cc", "property": "point defect", "of": {"defect": "Co on Ge's site", "site": ["Ge", "4a", 0.3487, 0.3291, 0.7844]}, "method": {"name": "HSE06 supercell at one k-point, with the atoms held where r²SCAN left them after a search in PBEsol, and corrected for its size", "program": "VASP 6.6.1, with our DFT code for the band gap and the permittivities, and pydefect 0.10.1 for the correction", "known_error": "Twelve levels of V to Ni in five semiconductors, none an oxide or halide, lay 0.2 eV too near the valence band on average and up to 0.75."}, "notes": ["Where Co has a partly filled d or f shell, its levels are less sure, since its structures and spins are r²SCAN's, and a hybrid too can misplace such a shell.", "Only the nearest neighbours are listed, so longer bonds may be left out.", "The remaining notes are on the crystal's structure and ground state.", "r²SCAN puts Cu's and Ag's filled d levels too high, so such a compound's gap is typically 0.6 to 1.1 eV too narrow, and can close."], "caution": "Some of these results are doubtful; see the notes after them.", "structure": {"cell": {"a": 17.621, "b": 6.818, "c": 10.585, "beta": 92.79}, "sites": [["Ag", "4a", 0, 0.1067, 0], ["Ag", "4a", 0.0644, 0.2815, 0.3645], ["Ag", "4a", 0.2144, 0.3136, 0.0716], ["Ag", "4a", 0.2775, 0.1711, 0.4555], ["Hg", "4a", 0.4293, 0.1648, 0.186], ["Ge", "4a", 0.1385, 0.179, 0.7119], ["Ge", "4a", 0.3487, 0.3291, 0.7844], ["S", "4a", 0.0495, 0.3299, 0.8215], ["S", "4a", 0.1074, 0.1254, 0.1683], ["S", "4a", 0.1638, 0.3384, 0.5404], ["S", "4a", 0.2439, 0.1703, 0.8556], ["S", "4a", 0.3147, 0.3594, 0.2522], ["S", "4a", 0.3902, 0.1855, 0.6122], ["S", "4a", 0.4342, 0.2882, 0.9418]], "relaxed_in": "r²SCAN", "starting_structure": "a calculated one from the Materials Project"}, "values": {"host_band_gap_eV": 1.62, "stable_charges": [0, -1, -2], "transition_levels": [{"charges": "0/-1", "above_valence_band_eV": null, "below_conduction_band_eV": null}, {"charges": "-1/-2", "above_valence_band_eV": 0.59, "below_conduction_band_eV": 1.03}]}, "ground_state": {"method": "r²SCAN", "program": "our DFT code", "energy_above_hull_meV_per_atom": 3, "magnetic_order": "none"}, "notes_on_the_results": {"notes": ["Charges from +3 to −3 were calculated, in a supercell of 84 atoms whose images lie 10.6 Å apart. There, at one mean-value k-point, away from Γ, VASP relaxed 34 defect structures with PBEsol, and then, with r²SCAN, the best at each charge that the defect held. A relaxation stops, often at its first step in the second functional, once it is predicted to gain under 4 meV more in the first or 8 meV in the second, and that gain is counted. One that runs out of steps may have up to 50 meV left. The size correction (after Kumagai and Oba) uses a static permittivity of 11.6 to 14.5 by axis. Of two sites it is on the one that is lowest at a charge of −1, by 0.06 eV in PBEsol. Its other charges were started only there, and on another site its levels may differ.", "VASP then ran HSE06 on five of the defect's structures and on the perfect cell, with the atoms held. Those are the states that were stable in r²SCAN or might become so, and the hybrid hasn't tested any other charge. The valence-band top is the perfect cell's highest level, moved by r²SCAN's step from its k-point to the true top, and the gap of 1.6 eV is HSE06's by our DFT code. These values leave out spin–orbit coupling, which hardly changes the ground state's gap.", "A carrier is widely spread in the hybrid. In so small a cell its exchange with itself and the size correction then make its level too deep, so that isn't settled. In our tests such acceptors came out 0.15 to 0.35 eV deeper than measured.", "As the Fermi level rises through the gap, the defect's charge goes from 0 to −1, then −2. (0/−1) isn't settled, and came out 0.12 eV above the valence-band top and 1.50 eV below the conduction-band bottom. (−1/−2) lies 0.59 eV above the valence-band top and 1.03 eV below the conduction-band bottom. No positive state was found to be stable in the gap.", "Counting from the valence-band top, the study from r²SCAN's energies, in the same gap, has (+1/0) at 0.30 eV; (0/−1) at 0.58 eV; (−1/−2) at 1.12 eV. Not all of that study's levels are settled.", "At a charge of −1, with four unpaired electrons and 75% of the atoms' spin on one Co, it has 4 S at 2.21 to 2.26 Å, where Ge had 4 S at 2.21 to 2.30 Å. At a charge of −2, with three unpaired electrons and 91% of the atoms' spin on one Co, it has 4 S at 2.25 to 2.29 Å, where Ge had 4 S at 2.21 to 2.30 Å. At a charge of 0, with three unpaired electrons and 77% of the atoms' spin on one Co, it has 4 S at 2.19 to 2.26 Å, where Ge had 4 S at 2.21 to 2.30 Å.", "In HSE06 some of the charge is in a band at a charge of +2, so that state is left out.", "At a charge of 0 a carrier has a wide orbital, which in so small a cell gains up to 0.07 eV too much by exchange with itself, so it may be bound that much less."]}, "run_times": {"this_property": ["Our DFT code, HSE06 single point with band energies (28 atoms, 30 k-points, bands at 3 k-points): 9.1 min on 32 vCPUs (AMD EPYC).", "Our DFT code, r²SCAN single point with band energies (28 atoms, 30 k-points, bands at 4 k-points): 18 s on 16 vCPUs (AMD EPYC).", "Our DFT code, r²SCAN DFPT Γ-point phonons, permittivity and Born charges with their ground state (28 atoms, 45 k-points, 144-point k-mesh for the density and further k-points of its own for the field's response): 14 min on 16 vCPUs (AMD EPYC).", "Our DFT code, r²SCAN DFPT Γ-point phonons with their ground state (28 atoms, 162 k-points): 23 min on 16 vCPUs (AMD EPYC).", "pydefect, finite-size charge corrections, 43 runs: 2 to 4 s each on 4 vCPUs, summing to 1.8 min.", "Its runs, timed or not, include those on the perfect crystal, and the semilocal search for the defect's structures."]}}